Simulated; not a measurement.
{"formula": "C14H14N4O7", "space_group": "P2_1", "property": "effective masses", "method": {"name": "r²SCAN+rVV10 without spin–orbit coupling or phonons, as the bare bands' conductivity masses, averaged over each edge's carriers at 300 K", "program": "The DFT code and BoltzTraP2 26.3.1"}, "notes": ["A carrier's mass is the harmonic mean over directions.", "The distance to the next band is the least at one k-point, among the states within 0.1 eV of the edge.", "Values are capped at 50 mₑ. A heavier mass is only rough, and the interpolation's noise can make it far too light.", "Coordinates of k are in the reciprocal axes of the conventional cell."], "caution": "The crystal's structure or ground state is in some doubt; see the notes after the results.", "structure": {"cell": {"a": 6.229, "b": 7.795, "c": 15.192, "beta": 89.55}, "sites": [["C", "2a", 0.0365, 0.0022, 0.3183], ["C", "2a", 0.0551, 0.3087, 0.2671], ["C", "2a", 0.0862, 0.8397, 0.2653], ["C", "2a", 0.1372, 0.8543, 0.6777], ["C", "2a", 0.1426, 1, 0.4088], ["C", "2a", 0.2511, 0.8367, 0.9284], ["C", "2a", 0.2501, 0.6852, 0.9783], ["C", "2a", 0.2533, 0.9942, 0.969], ["C", "2a", 0.2602, -0.003, 0.0614], ["C", "2a", 0.256, 0.6866, 0.0705], ["C", "2a", 0.2662, 0.8434, 0.1107], ["C", "2a", 0.2797, 0.8888, 0.2059], ["C", "2a", 0.2889, 0.0885, 0.2062], ["C", "2a", 0.3467, 0.1547, 0.5115], ["H", "2a", 0.0486, 0.3099, 0.7772], ["H", "2a", 0.0974, 0.8523, 0.6078], ["H", "2a", 0.1361, 0.5103, 0.6691], ["H", "2a", 0.1186, 0.7285, 0.3065], ["H", "2a", 0.1896, 0.9826, 0.6957], ["H", "2a", 0.2693, 0.7642, 0.6876], ["H", "2a", 0.2496, 0.8281, 0.8575], ["H", "2a", 0.2217, 0.1871, 0.5591], ["H", "2a", 0.2527, 0.1122, 0.9316], ["H", "2a", 0.273, 0.2579, 0.0936], ["H", "2a", 0.2552, 0.5689, 0.1081], ["H", "2a", 0.4647, 0.2569, 0.5072], ["H", "2a", 0.4396, 0.1386, 0.2321], ["H", "2a", 0.4234, 0.0342, 0.5292], ["O", "2a", 0.1201, 0.8811, 0.4593], ["O", "2a", 0.1598, 0.4163, 0.2257], ["O", "2a", 0.2401, 0.3909, 0.9772], ["O", "2a", 0.257, 0.524, 0.8521], ["O", "2a", 0.2528, 0.1421, 0.4252], ["O", "2a", 0.4385, 0.1864, 0.7804], ["O", "2a", 0.4685, 0.3829, 0.6805], ["N", "2a", 0.1086, 0.1399, 0.2615], ["N", "2a", 0.2487, 0.5254, 0.9339], ["N", "2a", 0.2651, 0.135, 0.1148], ["N", "2a", 0.4783, 0.8134, 0.2506]], "relaxed_in": "r²SCAN+rVV10", "starting_structure": "a measured one from the Crystallography Open Database"}, "values": {"electron_mass_mₑ": 4.5, "electron_masses_by_direction_mₑ": {"along b": 2.2, "along a": 4.6, "along c": "over 50"}, "electron_density_of_states_mass_mₑ": 4.2, "effective_density_of_conduction_states_at_300_K_per_cm3": 2.1e+20, "conduction_bottom_at": "Γ", "distance_to_the_next_conduction_band_eV": 0.13, "hole_mass_mₑ": 3.7, "hole_masses_by_direction_mₑ": {"along b": 1.8, "along a": 3.9, "along c": "over 50"}, "hole_density_of_states_mass_mₑ": 3.5, "effective_density_of_valence_states_at_300_K_per_cm3": 1.7e+20, "valence_top_at": "zone-boundary point k = (0, 0, 0.5)", "distance_to_the_next_valence_band_eV": 0.18}, "ground_state": {"method": "r²SCAN+rVV10", "program": "dft", "energy_above_hull_meV_per_atom": 372, "magnetic_order": "none"}, "notes_on_the_results": {"notes": ["The conduction band comes within 0.02 eV of its bottom at the zone-boundary point k = (0, 0, 0.5) too.", "Electrons, whose edge lies at Γ: 2.24 mₑ along b, 4.62 along a and over 9100 along c, with a harmonic mean of 4.52. Their band comes within 0.02 eV of that edge at the zone-boundary point k = (0, 0, 0.5), where the gap counts as direct. Their density-of-states mass, with all bands and valleys, is 4.17 mₑ. At the edge's own wavevector, the next band lies 0.23 eV higher. Among the states within 0.1 eV of the edge, that vertical distance falls to about 0.13 eV.", "Holes, whose edge lies at the zone-boundary point k = (0, 0, 0.5): 1.79 mₑ along b, 3.85 along a and 2000 along c, with a harmonic mean of 3.66. Their density-of-states mass, with all bands and valleys, is 3.52 mₑ. At the edge's own wavevector, the next band lies 0.26 eV lower. Among the states within 0.1 eV of the edge, that vertical distance falls to about 0.18 eV.", "The remaining notes are on the crystal's structure and ground state.", "In our tests on crystals of molecules, so narrow a gap in r²SCAN+rVV10 was typically 25 to 40% narrower than HSE06's, which may itself be too narrow."], "on_the_method": {"known_error": "We have no test on crystals of molecules or on bands as narrow as its electrons' and holes', whose masses depend strongly on the functional, and whose real carriers often hop as small polarons."}}, "run_times": {"this_property": ["r²SCAN+rVV10 single point with band energies, 5 runs (78 atoms, 18 k-points): from 15 s (bands at 1 k-point) to 3.8 min (bands at 320 k-points) on 16 vCPUs, summing to 9.3 min.", "BoltzTraP2, band interpolation and Boltzmann transport (78 atoms, 6 bands, 140 irreducible k-points): 4 s on 4 vCPUs (AMD EPYC).", "Together these used 2.5 vCPU-hours."]}}